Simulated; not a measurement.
{"formula": "Zr6NiPb2", "space_group": "P-62m", "property": "relaxed structure and formation energy", "method": {"name": "r²SCAN", "program": "our DFT code", "known_error": "On alloys and other crystals with few anions or none in our tests, it missed measured formation enthalpies by 0.05 eV per atom and volumes by 1.5% on average. Its competing phases and elements may have used any of our builds. Put on one zero, their energies agreed within 0.13 meV per atom in nine of ten, but about one magnetic run in fifty ended in another state."}, "notes": ["A learned potential took the relaxation's first steps, and DFT finished it. No distortion of lower symmetry was looked for, except any that an order of spins or orbitals brings, so the crystal may be unstable against one.", "The values with spin–orbit coupling rest on a further run, with no atom moved. All the others leave it out. In our tests on six compounds, our DFT code and VASP differed by 0.01 eV per atom on average in the coupling's effect on the formation energy.", "The hull is built from a list of measured and predicted phases of these elements, in the same method. Most of those were relaxed by a learned potential and then loosely by DFT, which in a few left the potential's cell as it was.", "In our tests the cohesive energies of 22 transition metals missed by 0.4 eV per atom on average, and a compound carries its elements' errors in proportion.", "Without spin–orbit coupling, which lowers free atoms of Tl, Pb, Bi and Po, the cohesive energy is too high.", "The states at the Fermi level are averaged over about 0.1 eV.", "A label such as Zr1 counts that element's sites, in the structure's order.", "The formation energy is relative to ω-Zr (lower in r²SCAN than its usual form), ferromagnetic fcc Ni and fcc Pb.", "Our list of phases has no other structure of this formula, so none was compared."], "structure": {"cell": {"a": 7.972, "c": 3.607}, "sites": [["Zr", "3f", 0.393, 0, 0], ["Zr", "3g", 0.7613, 0, 0.5], ["Ni", "1a", 0, 0, 0], ["Pb", "2d", "1/3", "2/3", 0.5]], "relaxed_in": "r²SCAN", "before_relaxation": {"source": "a calculated one from the Alexandria database", "space_group": "P-62m", "cell": {"a": 8.052, "c": 3.582}, "sites": [["Zr", "3f", 0.3901, 0, 0], ["Zr", "3g", 0.7595, 0, 0.5], ["Ni", "1a", 0, 0, 0], ["Pb", "2d", "1/3", "2/3", 0.5]]}}, "values": {"formation_energy_eV_per_atom": -0.339, "energy_above_hull_meV_per_atom": 0, "cohesive_energy_eV_per_atom": 5.28, "band_gap_eV": 0.0, "states_at_fermi_level_per_eV_per_atom": 0.86, "unenhanced_sommerfeld_coefficient_mJ_per_K2_per_mol_of_atoms": 2.04, "density_g_per_cm3": 8.53, "volume_Å3_per_atom": 22.06, "magnetic_order": "none", "formation_energy_with_spin_orbit_eV_per_atom": -0.349, "band_gap_with_spin_orbit_eV": 0.0, "states_at_fermi_level_with_spin_orbit_per_eV_per_atom": 0.88, "dimensions_of_bonding": 3, "is_polar": false, "nearest_neighbours_Å": {"Zr–Ni": 2.62, "Zr–Pb": 3.05}, "neighbours": {"Zr1": "4 Pb at 3.05 Å, 1 Ni at 3.13 Å and 8 Zr (4 at 3.28, 2 at 3.45 and 2 at 3.61 Å)", "Zr2": "2 Ni at 2.62 Å (87° apart), 2 Pb at 3.10 Å and 10 Zr at 3.28 to 3.61 Å", "Ni": "9 Zr (6 at 2.62 and 3 at 3.13 Å)", "Pb": "9 Zr (6 at 3.05 and 3 at 3.10 Å) and 2 Pb at 3.61 Å"}, "shortest_distances_of_other_pairs_Å": {"Ni–Ni": 3.61}, "lowest_mixture_of_other_formulas": [{"formula": "Zr5Pb3", "space_group": "P6_3/mcm", "share_of_atoms": 0.593, "formation_energy_eV_per_atom": -0.376, "structure_is_from": "the Materials Project"}, {"formula": "Zr2Ni", "space_group": "I4/mcm", "share_of_atoms": 0.333, "formation_energy_eV_per_atom": -0.305, "structure_is_from": "the Materials Project"}, {"formula": "Zr", "share_of_atoms": 0.074}], "energy_above_that_mixture_meV_per_atom": -14}, "notes_on_the_results": {"notes": ["The relaxed crystal is itself among the listed phases, one from Alexandria.", "No lower state came from starting with parallel or opposed spins."]}, "run_times": {"relaxation_and_ground_state": ["The learned potential PET-OMat, first guess at the structure, which DFT may not use (9 atoms): 14 s on 4 vCPUs (AMD EPYC).", "Our DFT code, r²SCAN single point, 15 runs (9 atoms): from 17 s (63 k-points, spin-polarised) to 66 s (250 k-points, spin-polarised, light settings) on 4 vCPUs (Intel Xeon), summing to 9.5 min.", "Our DFT code, r²SCAN single point, 3 runs (18 atoms, spin-polarised, light settings): from 18 s (5×5×5 k-mesh) to 73 s (180 k-points) on 16 vCPUs (Intel Xeon), summing to 2.1 min.", "Our DFT code, r²SCAN relaxation (9 atoms, 275 k-points, 5 steps): 27 s on 4 vCPUs (Intel Xeon).", "Our DFT code, r²SCAN single point with band energies (9 atoms, 275 k-points, bands at 132 k-points): 12 s on 16 vCPUs (Intel Xeon).", "Our DFT code, r²SCAN single point with density of states (9 atoms, 128 k-points, 1,024-point k-mesh for the density of states): 27 s on 4 vCPUs (Intel Xeon).", "Our DFT code, r²SCAN+SOC single point with density of states (9 atoms, 128 k-points, 1,024-point k-mesh for the density of states): 41 s on 16 vCPUs (Intel Xeon).", "Together these used 90 vCPU-minutes."]}}